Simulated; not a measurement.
{"formula": "Sr2TiO4", "space_group": "I4/mmm", "property": "the formation energy and the cohesive energy", "method": {"name": "the RPA on formation and cohesion, starting from the crystal as relaxed in r²SCAN", "program": "VASP 6.6.1", "as_run": ["VASP calculated the energy by the RPA, with exact exchange, on r²SCAN's orbitals, for the structure that r²SCAN relaxed, and moved no atom."], "by_quantity": ["formation energy: RPA; from hcp Ti", "cohesive energy: RPA"], "in_general": "Exact exchange plus correlation in the random-phase approximation (RPA), on r²SCAN's orbitals, for the relaxed crystal, its elements and most free atoms, without vibrations. It takes metals and magnets. In our tests it missed 41 measured formation enthalpies by 0.05 eV per atom on average, and r²SCAN by 0.07. Twelve light insulators' cohesive energies were 0.1 to 0.4 eV per atom below the measurements in Goldzak et al. (2022). VASP gives the exchange and correlation energies. In a second check, our DFT code repeats them for the crystal and most elements, but no free atom. Our own scripts combine and extrapolate runs with several cutoffs, k-meshes, boxes and frozen cores.", "caveats": ["In our tests the RPA bound most nonmagnetic oxides and fluorides too weakly, usually by under 0.1 eV per atom, and at worst by about 0.2.", "The error is judged from the changes with the k-mesh and from tests against a second program. The cohesive energy's error also has an allowance for the free atoms, which is largest, and partly a guess, for an open d shell. Both errors leave out the RPA's own error.", "The RPA's orbitals, r²SCAN's and not PBEsol's, were chosen here partly because they matched measured energies and volumes slightly better, in tests that may have included this crystal."]}, "notes": ["VASP calculated the energy by the RPA, with exact exchange, on r²SCAN's orbitals, for the structure that r²SCAN relaxed, and moved no atom.", "The error is judged from the changes with the k-mesh and from tests against a second program. The cohesive energy's error also has an allowance for the free atoms, which is largest, and partly a guess, for an open d shell. Both errors leave out the RPA's own error. Between two forms of one formula the elements cancel, which usually leaves an error of 0.01 to 0.025 eV per atom. The calculations went as far as 64 k-points for Sr₂TiO₄."], "values": {"formation_energy_by_the_RPA_in_eV_per_atom": "-3.32 (from hcp Ti)", "cohesive_energy_by_the_RPA_in_eV_per_atom": 5.82}, "structure": {"cell": {"a": 3.889, "c": 12.586}, "sites": [["Sr", "4e", 0, 0, 0.3547], ["Ti", "2a", 0, 0, 0], ["O", "4c", 0, 0.5, 0], ["O", "4e", 0, 0, 0.1578]], "relaxed_in": "r²SCAN", "starting_structure": "a measured one from the Crystallography Open Database"}, "notes_on_the_results": {"notes": ["Formation energy by the RPA: −3.32 ± 0.03 eV per atom, from fcc Sr (space group Fm-3m), hcp Ti (space group P6_3/mmc) and O₂ molecules, whose energies were found beforehand. Solid Sr and Ti are as r²SCAN+rVV10 relaxed them.", "r²SCAN itself gives a formation energy of −3.346 eV per atom, from ω-Ti (space group P6/mmm, lower in r²SCAN than its usual form). In our tests the RPA bound most nonmagnetic oxides and fluorides too weakly, usually by under 0.1 eV per atom, and at worst by about 0.2.", "Cohesive energy by the RPA: 5.82 ± 0.10 eV per atom, from free atoms, without zero-point motion. For comparison, it gives 1.53 for fcc Sr, 4.6 ± 0.6 for hcp Ti and 2.46 for O₂ molecules, in eV per atom.", "r²SCAN itself gives a cohesive energy of 6.15 eV per atom. On the same structure as the RPA, exact exchange alone gives 3.4 eV per atom."], "on_the_method": {"uncertainty_of_the_calculation": {"formation energy": "0.03 eV per atom", "cohesive energy": "0.1 eV per atom"}}}, "run_times": {"this_calculation": ["Choice of k-meshes: 1 s on 4 vCPUs (AMD EPYC).", "VASP, r²SCAN ground state, 4 runs (7 atoms): from 21 s (2×2×2 k-mesh) to 3.7 min (864 k-points) on 16 vCPUs, summing to 4.9 min.", "VASP, RPA@r²SCAN total energy with its ground state (7 atoms, 2×2×2 k-mesh, 540 eV cutoff, all bands, 360 eV response cutoff): 14 min on 16 vCPUs (AMD EPYC).", "VASP, RPA@r²SCAN total energy at reduced cutoffs with its ground state, 2 runs (7 atoms, 400 eV cutoff, bands to 220 eV, 150 eV response cutoff): 52 s (2×2×2 k-mesh) and 3.3 min (3×3×3 k-mesh) on 16 vCPUs (AMD EPYC).", "VASP, RPA@r²SCAN total energy at reduced cutoffs with its ground state (7 atoms, 4×4×4 k-mesh, 400 eV cutoff, bands to 220 eV, 150 eV response cutoff): 9.5 min on 32 vCPUs (AMD EPYC).", "Together these used 11 vCPU-hours."]}}